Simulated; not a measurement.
{"formula": "La2Pd8P", "space_group": "Amm2", "property": "optical response and colour of a metal", "method": {"name": "r²SCAN", "program": "dft", "known_error": "In our tests on 21 metals, its reflectance near 633 nm missed the measured one by 4 percentage points in the median, but by 19 to 28 in copper, TiN and AuAl₂, and in an earlier test by 38 in VN."}, "notes": ["The spectrum is that of independent particles, without local fields or spin–orbit coupling. The free electrons' damping isn't calculated, but taken as 0.1 eV. The transitions between bands are smeared by 0.1 eV, and their lifetimes, which would smooth peaks and dips, are left out.", "A reflectance is a flat surface's at normal incidence, and the colour is that of its mirror reflection in daylight. They and ε are means over polarisations. The film is free-standing and has that mean ε, and the sunlight is AM1.5G. The sphere is far smaller than the wavelength, and a value for a range is a mean over photon energy.", "r²SCAN misplaces the f levels of La, so the transitions from or to them are unreliable.", "The lowest plasmon is taken as the first energy at which ε₁ rises through zero with an ε₂ under 2, or under 5 if that zero is sharp."], "structure": {"cell": {"a": 4.346, "b": 17.496, "c": 5.351}, "sites": [["La", "4d", 0, 0.1262, 0], ["Pd", "2a", 0, 0, 0.4762], ["Pd", "2b", 0.5, 0, 0.8486], ["Pd", "4d", 0, 0.2013, 0.4998], ["Pd", "4e", 0.5, 0.1113, 0.4887], ["Pd", "4e", 0.5, 0.2451, 0.7623], ["P", "2b", 0.5, 0, 0.272]], "relaxed_in": "r²SCAN", "starting_structure": "a calculated one, made by putting other elements into a structure from the Materials Project or the Crystallography Open Database and relaxing it with the learned potential PET-OMat"}, "values": {"unscreened_plasma_energy_of_free_electrons_eV": 2.94, "least_unscreened_plasma_energy_over_polarisations_eV": 2.14, "polarisation_of_plasmon_and_onset": "along a", "lowest_plasmon_eV": null, "interband_onset_eV": null, "reflectance_percent": {"450 nm": 54, "550 nm": 58, "633 nm": 59, "650 nm": 58}, "permittivity_at_633_nm": {"ε1": -1.7, "ε2": 25}, "interband_ε2": {"0.5 eV": 56, "0.75 eV": 41, "1 eV": 33, "1.25 eV": 30, "1.5 eV": 29, "2 eV": 25, "3 eV": 12, "5 eV": 6.9}, "plasmonic_quality_−ε1/ε2_at_633_nm": 0.07, "colour_CIELAB": {"L*": 81, "a*": 0, "b*": 4, "C*": 4}, "sunlight_absorbed_by_an_opaque_piece_percent": 42, "daylight_through_a_10_nm_film_percent": 21, "width_of_hyperbolic_range_eV": 0.0, "absorption_of_a_small_sphere_in_water_um2_per_um3": {"400 to 700 nm": 16, "700 to 1350 nm": 4.6}, "mean_interband_ε2_from_800_to_2500_nm": 36}, "ground_state": {"method": "r²SCAN", "program": "dft", "energy_above_hull_meV_per_atom": 0, "magnetic_order": "none"}, "notes_on_the_results": {"notes": ["The free electrons' plasma energy is 2.94 eV (3.8 along a, 2.1 along b and 2.6 along c). The plasmon is given for light polarised along a, where the crystal conducts best. That polarisation's ε₁ first rises through zero at 1.09 eV, but with an ε₂ of 20 that is too damped to count as a plasmon. That polarisation has no plasmon up to 24 eV.", "For light polarised along a, the ε₂ of the transitions between bands is already over 1 at 0.3 eV, the lowest energy that is looked at, so no onset is given.", "At 633 nm, by axis, ε is −3.7 + 24i along a, −1.8 + 26i along b and 0.52 + 25i along c. Depending on the polarisation, it reflects 59% along a, 59% along b and 57% along c, a contrast of 2 points.", "The absorption of a small sphere of it in water has no strong, clear peak between 0.5 and 5 eV, but rises to 72 μm² per μm³ by 5 eV. The sphere's plasmon needs ε₁ near −3.5 and a small ε₂.", "From 0.3 eV, the lowest energy that is looked at, to 1.09 eV, ε₁ is negative for one polarisation and positive for another, and that is the widest of several such stretches. But to count as hyperbolic it has to be larger in size than ε₂ in both, and no such range is 0.05 eV wide. Within that stretch it comes nearest at 0.36 eV, where ε is −75 + 82i along a, 33 + 61i along b and 7.3 + 75i along c."]}, "run_times": {"this_property": ["r²SCAN single point with independent-particle optics (11 atoms, 320 k-points, 160-point k-mesh for the optics, 211 bands, k·p interpolation between the k-points): 3.3 min on 4 vCPUs (AMD EPYC)."]}}